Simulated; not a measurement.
{"formula": "YPd2Al", "space_group": "P6_3/mmc", "property": "optical response and colour of a metal", "method": {"name": "r²SCAN", "program": "dft", "known_error": "In our tests on 21 metals, its reflectance near 633 nm missed the measured one by 4 percentage points in the median, but by 19 to 28 in copper, TiN and AuAl₂, and in an earlier test by 38 in VN."}, "notes": ["The spectrum is that of independent particles, without local fields or spin–orbit coupling. The free electrons' damping isn't calculated, but taken as 0.1 eV. The transitions between bands are smeared by 0.1 eV, and their lifetimes, which would smooth peaks and dips, are left out.", "A reflectance is a flat surface's at normal incidence, and the colour is that of its mirror reflection in daylight. They and ε are means over polarisations. The film is free-standing and has that mean ε, and the sunlight is AM1.5G. The sphere is far smaller than the wavelength, and a value for a range is a mean over photon energy. The dip is the lowest clear local minimum from 390 to 750 nm, and its place is only rough.", "The lowest plasmon is taken as the first energy at which ε₁ rises through zero with an ε₂ under 2, or under 5 if that zero is sharp. The strongest peak of energy loss can lie far higher. Over 8 eV ε₁ often grazes zero, so the plasmon can be many eV wide, and another zero could have counted. Its energy hasn't been tested against measurement."], "caution": "The crystal's structure or ground state is in some doubt; see the notes after the results.", "structure": {"cell": {"a": 4.343, "c": 9.171}, "sites": [["Y", "2c", "1/3", "2/3", 0.25], ["Pd", "4f", "1/3", "2/3", 0.5777], ["Al", "2a", 0, 0, 0]], "relaxed_in": "r²SCAN", "starting_structure": "a calculated one from the Materials Project"}, "values": {"unscreened_plasma_energy_of_free_electrons_eV": 5.18, "least_unscreened_plasma_energy_over_polarisations_eV": 4.27, "polarisation_of_plasmon_and_onset": "across c", "lowest_plasmon_eV": 13.02, "interband_onset_eV": null, "reflectance_percent": {"450 nm": 36, "550 nm": 51, "633 nm": 71, "650 nm": 72}, "permittivity_at_633_nm": {"ε1": -7.9, "ε2": 8.2}, "dip_in_reflectance": {"wavelength_nm": 490, "reflectance_percent": 27}, "interband_ε2": {"0.5 eV": 102, "0.75 eV": 38, "1 eV": 20, "1.25 eV": 13, "1.5 eV": 12, "2 eV": 7.3, "3 eV": 9.4, "5 eV": 6.0}, "plasmonic_quality_−ε1/ε2_at_633_nm": 0.97, "colour_CIELAB": {"L*": 77, "a*": 16, "b*": 20, "C*": 26}, "sunlight_absorbed_by_an_opaque_piece_percent": 35, "daylight_through_a_10_nm_film_percent": 54, "width_of_hyperbolic_range_eV": 0.0, "absorption_of_a_small_sphere_in_water_um2_per_um3": {"400 to 700 nm": 29, "700 to 1350 nm": 4.2}, "mean_interband_ε2_from_800_to_2500_nm": 29}, "ground_state": {"method": "r²SCAN", "program": "dft", "energy_above_hull_meV_per_atom": 0, "magnetic_order": "none"}, "notes_on_the_results": {"notes": ["The free electrons' plasma energy is 5.18 eV (5.6 across c and 4.3 along c). The plasmon is given for light polarised across c, where the crystal conducts best. That polarisation's ε₁ first rises through zero at 2.44 eV, but with an ε₂ of 4.5 that is too damped to count as a plasmon. With such a loss a zero counts only if its width is under a fifth of its energy, and this one's is 0.63 eV. The lowest zero that is sharp, or has little loss, is the plasmon at 13.02 eV.", "Up to 8 eV, the mean ε₂ of the transitions between bands has local peaks of 9.7 at 3.6 eV and 7.1 at 5.4 eV. For light polarised across c, the ε₂ of the transitions between bands is already over 1 at 0.3 eV, the lowest energy that is looked at, so no onset is given. A clear window, in which it stays under 1 just above the plasmon, is looked for only where the plasmon lies under 5 eV.", "At 633 nm, by axis, ε is −8.4 + 4.3i across c and −6.9 + 16i along c. Depending on the polarisation, it reflects 76% across c and 60% along c, a contrast of 16 points.", "Between 0.5 and 5 eV, a small sphere of it in water absorbs with its most prominent peak at 2.24 eV, where its cross-section for each volume is 52 μm² per μm³ and ε is −3.1 + 3.8i for the polarisation that absorbs most. The sphere's plasmon needs ε₁ near −3.5 and a small ε₂.", "From 5.67 eV to 7.53 eV, ε₁ is negative for one polarisation and positive for another, and that is the widest of several such stretches. But to count as hyperbolic it has to be larger in size than ε₂ in both, and no such range is 0.05 eV wide. Within that stretch it comes nearest at 6.26 eV, where ε is −1.5 + 4.6i across c and 1.5 + 4.4i along c.", "The remaining notes are on the crystal's structure and ground state.", "Learned potentials relaxed some other structures of this formula and put them higher, and DFT didn't calculate them, so one may still be lower."]}, "run_times": {"this_property": ["r²SCAN single point with independent-particle optics (8 atoms, 500 k-points, 74 empty bands): 19 min on 4 vCPUs (Intel Xeon)."]}}